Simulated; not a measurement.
{"formula": "CuBSe2", "space_group": "Pna2_1", "property": "point defect", "of": {"defect": "interstitial Se"}, "method": {"name": "HSE06 supercell at one k-point, with the atoms held where r²SCAN left them after a search in PBEsol, and corrected for its size", "program": "VASP 6.6.1, with our DFT code for the band gap and the permittivities, and pydefect 0.10.1 for the correction"}, "notes": ["Charges from +2 to −2 were calculated, in a supercell of 64 atoms whose images lie 11.3 Å apart. There, at one mean-value k-point, away from Γ, VASP relaxed 16 defect structures with PBEsol, and then, with r²SCAN, the best at each charge that the defect held. A relaxation stops, often at its first step in the second functional, once it is predicted to gain under 4 meV more in the first or 8 meV in the second, and that gain is counted. One that runs out of steps may have up to 50 meV left. The size correction (after Kumagai and Oba) uses a static permittivity of 9.3 to 9.8 by axis.", "Each charge's spin was chosen at a k-point that splits degenerate levels, and in PBEsol unless another came close there, so a higher one may be the true one. Only its likeliest places were calculated, so a lower one may have been missed. Only the nearest neighbours are listed, so longer bonds may be left out.", "The remaining notes are on the crystal's structure and ground state.", "r²SCAN puts Cu's and Ag's filled d levels too high, so such a compound's gap is typically 0.6 to 1.1 eV too narrow, and can close."], "caution": "Some of these results are doubtful; see the notes after them.", "structure": {"cell": {"a": 6.137, "b": 7.381, "c": 5.986}, "sites": [["Cu", "4a", 0.0876, 0.1257, 0], ["B", "4a", 0.0647, 0.6266, 0.0084], ["Se", "4a", 0.0577, 0.6044, 0.6558], ["Se", "4a", 0.1072, 0.144, 0.607]], "relaxed_in": "r²SCAN", "starting_structure": "a calculated one from the Alexandria database"}, "values": {"host_band_gap_eV": 2.6, "stable_charges": [0, -2], "further_charges_may_be_stable": true, "transition_levels": [{"charges": "0/-2", "above_valence_band_eV": 1.95, "below_conduction_band_eV": 0.65}]}, "ground_state": {"method": "r²SCAN", "program": "our DFT code", "energy_above_hull_meV_per_atom": 44, "magnetic_order": "none"}, "notes_on_the_results": {"notes": ["VASP then ran HSE06 on five of the defect's structures and on the perfect cell, with the atoms held. Those are the states that were stable in r²SCAN or might become so, and the hybrid hasn't tested any other charge. The valence-band top is the perfect cell's highest level, moved by r²SCAN's step from its k-point to the true top, and the gap of 2.6 eV is HSE06's by our DFT code.", "A charge of +1 isn't counted, since its last carriers may belong to the host, and stay near the defect only in so small a cell. But it may be a real state of the defect.", "As the Fermi level rises through the gap, the defect's charge seems to go from +1 to 0, then −2. (+1/0) isn't settled, and came out 0.09 eV above the valence-band top and 2.51 eV below the conduction-band bottom. (0/−2) lies 1.95 eV above the valence-band top and 0.65 eV below the conduction-band bottom. It takes more than one electron at once (negative U), and there the charge −1 lies 0.53 eV higher.", "Counting from the valence-band top, the study from r²SCAN's energies, in the same gap, has (0/−2) at 1.93 eV.", "At a charge of −2, it has 2 B at 2.03 to 2.09 Å and 1 Cu at 2.34 Å, and 2 Se atoms have moved 0.9 Å away from it. At a charge of 0, it has 1 B at 1.99 Å, 1 Se at 2.25 Å and 2 Cu at 2.63 to 2.70 Å, and one Se atom has moved 1.0 Å away from it. At a charge of +1, with one unpaired electron and 58% of the atoms' spin on two Se and one Cu, it has 1 B at 1.99 Å, 1 Se at 2.24 Å and 2 Cu at 2.53 to 2.75 Å, and one Se atom has moved 1.0 Å away from it.", "HSE06 often makes so wide a gap too narrow, by a few tenths of an eV or, in the widest, by over 2 eV, so levels may lie further from one edge or both than is given, and one just inside the true gap may be missed.", "Another form of this crystal is 2 meV per atom lower, so this one may be unstable to a distortion that this supercell can't hold."], "on_the_method": {"known_error": "This sort of defect wasn't checked systematically, but donors' levels deeper than 0.1 eV were 0.3 eV from measured ones on average, and anion vacancies' 0.5 eV."}}, "run_times": {"this_property": ["Our DFT code, r²SCAN single point (16 atoms, 36 k-points): 13 s on 4 vCPUs (AMD EPYC).", "Our DFT code, HSE06 single point with band energies (16 atoms, 32 k-points, bands at 4 k-points): 2.3 min on 16 vCPUs (AMD EPYC).", "Our DFT code, r²SCAN single point with band energies (16 atoms, 64 k-points, bands at 4 k-points): 21 s on 4 vCPUs (AMD EPYC).", "Our DFT code, r²SCAN DFPT Γ-point phonons, permittivity and Born charges with their ground state (16 atoms, 72 k-points, further k-points of its own for the field's response): 2.1 min on 16 vCPUs (AMD EPYC).", "pydefect, finite-size charge corrections, 19 runs: 2 to 3 s each on 4 vCPUs (AMD EPYC), summing to 42 s.", "Its runs, timed or not, include those on the perfect crystal, and the semilocal search for the defect's structures."]}}